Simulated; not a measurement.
{"formula": "AgSbAsO6", "space_group": "C2/c", "property": "orbital make-up of the electronic states", "method": {"name": "r²SCAN, with Löwdin's projections of the states", "program": "our DFT code", "known_error": "In our tests on 61 crystals, our DFT code and VASP agreed within 0.05 eV on a centre and 1 point on a share nine times in ten, but another choice of orbitals often changes a share by 10 to 60% of itself, and typically moves a centre by 0.1 eV, or by 0.3 for an early metal's d and 0.7 for a metal's p."}, "notes": ["Our DFT code projects the states on free atoms' orbitals, made orthogonal by Löwdin's method, and our own script averages over energy, so counts and shares are approximate.", "A shell's centre is the mean energy of the middle 80% of its filled states, over all its element's atoms, and its marks are the means around their 10% and 90% points. Its count includes its share of the bonds, so a formally empty shell has one too.", "What a shell has below the lowest energy that is counted, as in the 2s bands of N, O and F, is left out, so its count can be short.", "Energies are from the valence-band top, and states are counted down to −12 eV, or −17 for Sb 5s and As 4s. A shell may have gaps between its marks, so its centre is a mean and needn't be a level. Weight in a distant band can pull a mark far out, and the centre too.", "The shares of the highest filled and the lowest empty state are means over any states that are degenerate with them. Those within 0.3 eV can differ, since a flatter band nearby can outweigh that state.", "The rest of the states lies in shells that aren't named, such as most elements' outer s, or in no orbital, as between the atoms. Most metals' empty p shells aren't projected on, so their neighbours' counts and shares take in part of that weight.", "These states are calculated without spin–orbit coupling, which would split Sb 5p.", "The remaining notes are on the crystal's structure and ground state.", "r²SCAN can choose the wrong magnetic order, or give one to a crystal that really has none."], "caution": "The crystal's structure or ground state is in some doubt; see the notes after the results.", "structure": {"cell": {"a": 5.004, "b": 8.95, "c": 9.625, "beta": 92.28}, "sites": [["Ag", "4a", 0, 0, 0], ["Sb", "4e", 0, 0.3023, 0.25], ["As", "4e", 0, 0.6346, 0.25], ["O", "8f", 0.1413, 0.4793, 0.3564], ["O", "8f", 0.1788, 0.2282, 0.8565], ["O", "8f", 0.2055, 0.1496, 0.3625]], "relaxed_in": "r²SCAN", "starting_structure": "a calculated one from the Alexandria database"}, "values": {"filled_shells": {"Ag 4d": {"electrons_per_atom": 9.4, "centre_eV": -2.64, "lower_mark_eV": -4.6, "upper_mark_eV": -0.8}, "Sb 5s": {"electrons_per_atom": 0.7, "centre_eV": -8.66, "lower_mark_eV": -10.8, "upper_mark_eV": -6.5}, "Sb 5p": {"electrons_per_atom": 1.1, "centre_eV": -5.22, "lower_mark_eV": -6.8, "upper_mark_eV": -2.8}, "As 4s": {"electrons_per_atom": 0.7, "centre_eV": -10.07, "lower_mark_eV": -10.9, "upper_mark_eV": -7.6}, "As 4p": {"electrons_per_atom": 1.2, "centre_eV": -5.94, "lower_mark_eV": -6.8, "upper_mark_eV": -3.7}, "O 2p": {"electrons_per_atom": 5.0, "centre_eV": -3.23, "lower_mark_eV": -6.9, "upper_mark_eV": -1.0}}, "shares_within_0.3_eV_of_the_valence_band_top_percent": {"O 2p": 58, "Ag 4d": 36, "the rest": 4}, "shares_within_0.3_eV_of_the_conduction_band_bottom_percent": {"Ag 4d": 48, "O 2p": 45, "As 4p": 1, "the rest": 5}, "shares_of_the_highest_filled_state_percent": {"O 2p": 59, "Ag 4d": 36, "the rest": 4}, "shares_of_the_lowest_empty_state_percent": {"Ag 4d": 50, "O 2p": 41, "As 4p": 1, "Sb 5p": 1, "Sb 5s": 1, "As 4s": 1, "the rest": 6}}, "ground_state": {"method": "r²SCAN", "program": "our DFT code", "energy_above_hull_meV_per_atom": 33, "magnetic_order": "antiferromagnetic"}, "notes_on_the_results": {"notes": ["The remaining notes are on the crystal's structure and ground state.", "The crystal's relaxation began in space group P-31c with 18 atoms in the primitive cell, and didn't keep that symmetry.", "Against the structure on which the magnetic orders were first compared, the lowest one's relaxation strains the crystal by up to 2.6% and shifts atoms by up to 0.34 Å.", "Without a U, the gap in r²SCAN of a compound with moments on an open d shell can be several times too narrow."]}, "run_times": {"this_property": ["Our DFT code, r²SCAN single point with density of states (36 atoms, 96 k-points, 588-point k-mesh for the density of states, spin-polarised): 6.1 min on 16 vCPUs (AMD EPYC)."]}}